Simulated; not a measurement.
{"formula": "Y6BiO12", "space_group": "R-3", "property": "relaxed structure and formation energy", "method": {"name": "r²SCAN", "program": "dft", "known_error": "On oxides and halides in our tests, it missed measured formation enthalpies by 0.07 eV per atom and volumes by 1% on average."}, "notes": ["A learned potential took the relaxation's first steps, and DFT finished it. No distortion of lower symmetry was looked for, except any that an order of spins or orbitals brings, so the crystal may be unstable against one.", "The values with spin–orbit coupling rest on a further run, with no atom moved and the spins started along c. All the others leave it out. In our tests on four compounds of Pb, formation energies lay 0.12 eV per atom below measured enthalpies on average without the coupling, and 0.03 below with it.", "The hull is built from a list of measured and predicted phases of these elements, in the same method. Most of those were relaxed by a learned potential and then loosely by DFT, which in a few left the potential's cell as it was.", "In our tests the cohesive energies of 22 transition metals missed by 0.4 eV per atom on average, and a compound carries its elements' errors in proportion.", "Without spin–orbit coupling, which lowers free atoms of Tl, Pb, Bi and Po, the cohesive energy is too high.", "A label such as O1 counts that element's sites, in the structure's order.", "The formation energy is relative to hcp Y (ferromagnetic in r²SCAN, unlike the real metal; the moments lower that metal by about 40 meV per Y atom), rhombohedral Bi and O₂ molecules.", "Our list of phases has no other structure of this formula, so none was compared.", "Its gap is called direct or indirect in the zone of the magnetic cell, which is twice as large as the crystal's primitive cell and folds its bands.", "Its band edges weren't searched for again with spin–orbit coupling, so its gap with that may be too wide. Its two gaps alone don't show whether spin–orbit coupling has inverted the bands.", "Where the moments lie on non-metals, the gap in r²SCAN can be far narrower than a hybrid functional's.", "r²SCAN can choose the wrong magnetic order, or give one to a crystal that really has none."], "caution": "Some of these results are doubtful; see the notes after them.", "values": {"formation_energy_eV_per_atom": -3.249, "energy_above_hull_meV_per_atom": 15, "cohesive_energy_eV_per_atom": 6.46, "band_gap_eV": 0.52, "gap_is_direct": true, "least_direct_gap_eV": 0.52, "density_g_per_cm3": 5.86, "volume_Å3_per_atom": 13.94, "magnetic_order": "antiferromagnetic", "kind_of_order_is_decided_in_this_method": false, "net_moment_μB_per_formula_unit": 0.0, "formation_energy_with_spin_orbit_eV_per_atom": -3.224, "band_gap_with_spin_orbit_eV": 0.52, "dimensions_of_bonding": 3, "is_polar": false, "nearest_neighbours_Å": {"Bi–O": 2.1, "Y–O": 2.24}, "neighbours": {"Y": "7 O at 2.24 to 2.55 Å", "Bi": "6 O at 2.10 Å [BiO₆ octahedron, angles 82 to 98°]", "O1": "4 Y (1 at 2.24, 2 at 2.29 and 1 at 2.35 Å)", "O2": "1 Bi at 2.10 Å and 3 Y (1 at 2.30, 1 at 2.34 and 1 at 2.55 Å)"}, "shortest_distances_of_other_pairs_Å": {"Y–Bi": 3.6, "Y–Y": 3.61}, "lowest_mixture_of_other_formulas": [{"formula": "Y3BiO7", "space_group": "P-1", "share_of_atoms": 0.579, "formation_energy_eV_per_atom": -2.997, "structure_is_by_analogy": true}, {"formula": "Y2O3", "space_group": "Ia-3", "share_of_atoms": 0.395, "formation_energy_eV_per_atom": -3.871, "structure_is_from": "the Materials Project"}, {"formula": "O2", "space_group": "C2/m", "share_of_atoms": 0.026, "formation_energy_eV_per_atom": -0.028, "structure_is_from": "the Materials Project"}], "energy_above_that_mixture_meV_per_atom": 15}, "structure": {"cell": {"a": 9.915, "c": 9.333}, "sites": [["Y", "18f", 0.0485, 0.258, 0.6488], ["Bi", "3a", 0, 0, 0], ["O", "18f", 0.0388, 0.2239, 0.3986], ["O", "18f", 0.0425, 0.2023, 0.889]], "relaxed_in": "r²SCAN", "before_relaxation": {"source": "a calculated one from the Alexandria database", "space_group": "R-3", "cell": {"a": 10.014, "c": 9.441}, "sites": [["Y", "18f", 0.0458, 0.2569, 0.6482], ["Bi", "3a", 0, 0, 0], ["O", "18f", 0.035, 0.2209, 0.3991], ["O", "18f", 0.0415, 0.2038, 0.8883]]}}, "notes_on_the_results": {"notes": ["The relaxed crystal is itself among the listed phases, one from Alexandria.", "The magnetic order is undecided, since the lowest states are too close to rank with confidence.", "The gap depends on the order: in r²SCAN and on the same k-points, another state, with a net moment of 1.0 μB per formula unit, has a gap that is 0.10 eV narrower.", "In its magnetic order, a distortion strains the crystal by up to 2.1% and shifts atoms by up to 0.08 Å, which is averaged out in the structure that is given."]}, "run_times": {"relaxation_and_ground_state": ["The learned potential PET-MAD, first guess at the structure, which DFT may not use (19 atoms): 13 s on 4 vCPUs (AMD EPYC).", "r²SCAN single point, 2 runs (19 atoms): 8 s (5×5×5 k-mesh, light settings) and 28 s (54 k-points, spin-polarised) on 4 vCPUs (AMD EPYC).", "r²SCAN single point, 16 runs (spin-polarised): from 7 s (19 atoms, 5×5×5 k-mesh, light settings) to 7.5 min (38 atoms, 216 k-points) on 16 vCPUs, summing to 29 min.", "r²SCAN relaxation, 3 runs (spin-polarised): from 59 s (19 atoms, 160 k-points, 7 steps) to 8.8 min (38 atoms, 100 k-points, 16 steps) on 16 vCPUs, summing to 13 min.", "r²SCAN single point with band energies, 3 runs (38 atoms, 216 k-points, spin-polarised): from 96 s (bands at 15 k-points) to 6.0 min (bands at 142 k-points) on 16 vCPUs, summing to 9.5 min.", "r²SCAN+SOC single point with band energies (38 atoms, 24 k-points, bands at 13 k-points): 6.8 min on 16 vCPUs (Intel Xeon).", "Together these used 16 vCPU-hours."]}}